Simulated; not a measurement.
{"formula": "EuGe3", "space_group": "P6_3/mmc", "property": "relaxed structure and formation energy", "method": {"name": "r²SCAN", "program": "dft", "known_error": "On alloys and other crystals with few anions or none in our tests, it missed measured formation enthalpies by 0.05 eV per atom and volumes by 1.5% on average. Its competing phases and elements may have used one too. Put on one zero, their energies agreed within 0.13 meV per atom in nine of ten, but about one magnetic run in fifty ended in another state."}, "notes": ["A learned potential took the relaxation's first steps, and DFT finished it. No distortion of lower symmetry was looked for, except any that an order of spins or orbitals brings, so the crystal may be unstable against one.", "The hull is built from a list of measured and predicted phases of these elements, in the same method. Most of those were relaxed by a learned potential and then loosely by DFT, which in a few left the potential's cell as it was.", "The states at the Fermi level are averaged over about 0.1 eV.", "r²SCAN puts Eu's filled 4f levels too high, which narrows the gap of a compound of divalent Eu or closes it, and its volume can be 5% too small.", "r²SCAN can choose the wrong magnetic order in a metal."], "caution": "Some of these results are doubtful; see the notes after them.", "structure": {"cell": {"a": 6.347, "c": 4.985}, "sites": [["Eu", "2c", "1/3", "2/3", 0.25], ["Ge", "6h", 0.8616, 0.7232, 0.25]], "relaxed_in": "r²SCAN", "before_relaxation": {"source": "a calculated one from the Materials Project", "space_group": "P6_3/mmc", "cell": {"a": 6.377, "c": 4.973}, "sites": [["Eu", "2c", "1/3", "2/3", 0.25], ["Ge", "6h", 0.8623, 0.7246, 0.25]]}}, "values": {"formation_energy_eV_per_atom": -0.358, "energy_above_hull_meV_per_atom": 98, "cohesive_energy_eV_per_atom": 3.81, "band_gap_eV": 0.0, "states_at_fermi_level_per_eV_per_atom": 0.44, "unenhanced_sommerfeld_coefficient_mJ_per_K2_per_mol_of_atoms": 1.05, "density_g_per_cm3": 7.06, "volume_Å3_per_atom": 21.74, "magnetic_order": "antiferromagnetic", "kind_of_order_is_decided_in_this_method": true, "net_moment_μB_per_formula_unit": 0.0, "dimensions_of_bonding": 3, "is_polar": false, "nearest_neighbours_Å": {"Ge–Ge": 2.63, "Eu–Ge": 3.19}, "neighbours": {"Eu": "12 Ge (6 at 3.19 and 6 at 3.29 Å) [anticuboctahedron]", "Ge": "6 Ge (2 at 2.63 and 4 at 2.92 Å) and 4 Eu (2 at 3.19 and 2 at 3.29 Å)"}, "lowest_mixture_of_other_formulas": [{"formula": "EuGe2", "space_group": "P-3m1", "share_of_atoms": 0.75, "formation_energy_eV_per_atom": -0.608, "structure_is_from": "the Materials Project"}, {"formula": "Ge", "share_of_atoms": 0.25}], "energy_above_that_mixture_meV_per_atom": 98}, "notes_on_the_results": {"notes": ["The formation energy is relative to distorted bcc Eu (antiferromagnetic in r²SCAN) and diamond Ge.", "Learned potentials relaxed some other structures of this formula and put them higher, and DFT didn't calculate them, so one may still be lower. The nearest are in space groups Cmcm and Pm-3m, and are estimated to lie about 35 and 70 meV per atom higher.", "The relaxed crystal is itself among the listed phases, one from the Materials Project, and the Materials Project or the COD lists a sample in its space group."]}, "run_times": {"relaxation_and_ground_state": ["The learned potential PET-OMat, first guess at the structure, which DFT may not use (8 atoms): 7 s on 4 vCPUs (Intel Xeon).", "r²SCAN single point, 4 runs (8 atoms, spin-polarised): from 10 s (80 k-points) to 26 s (640 k-points) on 4 vCPUs (AMD EPYC), summing to 73 s.", "r²SCAN single point, 6 runs (16 atoms, spin-polarised): from 10 s (144 k-points, light settings) to 36 s (320 k-points) on 16 vCPUs (AMD EPYC), summing to 1.9 min.", "r²SCAN relaxation, 3 runs (spin-polarised): from 15 s (8 atoms, 288 k-points, 6 steps) to 56 s (16 atoms, 320 k-points, 5 steps) on 16 vCPUs (AMD EPYC), summing to 95 s.", "r²SCAN single point with band energies (16 atoms, 320 k-points, bands at 150 k-points, spin-polarised): 57 s on 16 vCPUs (AMD EPYC).", "Together these used 76 vCPU-minutes."]}}